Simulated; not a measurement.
{"formula": "SrLuCuS3", "space_group": "Cmcm", "property": "refractive index and optical absorption", "method": {"name": "r²SCAN by independent particles, moved to HSE06's gap, without excitons, local fields, phonons or spin–orbit coupling", "program": "dft", "known_error": "In our tests on 54 crystals with direct gaps over 1.2 eV, it missed the refractive index measured below the gap by 3% on average, while Abbe numbers were about a quarter too high, and absorption near the edge was often only half the measured."}, "notes": ["The onsets share the error of HSE06's gap. In our tests on 80 compounds of Cu or Ag, HSE06 missed the measured gap by 0.35 eV on average, and was usually too narrow.", "Coordinates of k are in the reciprocal axes of the conventional cell.", "The remaining notes are on the crystal's structure and ground state.", "r²SCAN puts Cu's and Ag's filled d levels too high, so such a compound's gap is typically 0.6 to 1.1 eV too narrow, and can close."], "values": {"refractive_index_at_long_wavelengths": 2.42, "electronic_permittivity": 5.87, "refractive_index_at_589_nm": 2.55, "refractive_index_at_589_nm_by_polarisation": {"along a": 2.58, "along b": 2.5, "along c": 2.57}, "birefringence_at_long_wavelengths": 0.074, "birefringence_at_589_nm": 0.085, "abbe_number": null, "onset_of_direct_absorption_at_1_per_μm_eV": 3.02, "onset_above_band_gap_eV": 0.76, "onset_of_direct_absorption_at_10_per_μm_eV": 4.15, "direct_absorption_at_589_nm_per_μm": 0, "efficiency_of_an_ideal_solar_cell_0.5_μm_thick_by_direct_absorption_percent": 4.3}, "structure": {"cell": {"a": 3.889, "b": 12.977, "c": 10.01}, "sites": [["Sr", "4c", 0, 0.2518, 0.25], ["Lu", "4a", 0, 0, 0], ["Cu", "4c", 0, 0.5283, 0.25], ["S", "4c", 0, 0.9256, 0.25], ["S", "8f", 0, 0.3653, 0.5648]], "relaxed_in": "r²SCAN", "starting_structure": "a measured one from the Crystallography Open Database"}, "ground_state": {"method": "r²SCAN", "program": "dft", "energy_above_hull_meV_per_atom": 0, "magnetic_order": "none"}, "notes_on_the_results": {"notes": ["Every transition is moved up by 0.77 eV, which makes the least direct gap 2.50 eV, as in HSE06. The band gap in HSE06 is 2.26 eV, and without phonons nothing is absorbed between the two.", "The transition across r²SCAN's least direct gap, at the zone-boundary point k = (0, 1, 0), is forbidden or nearly so: its Kane energy 2|p|²/m is under 0.01 eV. The first transition at that point whose mean Kane energy is 1 eV or more lies 1.80 eV higher.", "Direct absorption that is under 1 per μm, but can still matter in a thick piece, begins at the least direct gap of 2.50 eV.", "Some polarisation reaches 1 per μm at 3.00 eV, and at 3.32 eV all of them do, a spread of 0.32 eV. By axis, it is first reached at 3.02 eV along a, 3.01 eV along b and 3.32 eV along c.", "Up to 9 eV, the mean ε₂, smoothed, has peaks of 11 at 4.8 eV and 8.1 at 8.3 eV.", "The mean index rises by 0.1132 from 656 to 486 nm, for an Abbe number of 13.7, which doesn't count, since the crystal absorbs at or near those wavelengths.", "Sunlight (AM1.5G) offers 9.5 mA/cm² above the band gap of 2.26 eV, of which a film 500 nm thick on a mirror, with no reflection at its front, absorbs 2.4 by direct transitions. With only the radiative loss of a perfect absorber with that gap, a film's efficiency would be 4.3%.", "The remaining notes are on the crystal's structure and ground state.", "An estimate puts this formula's other structure higher. It rests on a stored DFT result in the DFT code's r²SCAN+rVV10, shifted by a fit to the scale of the DFT code's r²SCAN. Only the shift depends on a structure that a learned potential relaxed."]}, "run_times": {"this_property": ["HSE06 single point (12 atoms, 48 k-points): 16 s on 16 vCPUs (AMD EPYC).", "r²SCAN single point with independent-particle optics, 2 runs (12 atoms, 80 k-points): 21 s (1 k-point for the optics, 40 empty bands) and 6.4 min (69 empty bands) on 4 vCPUs (AMD EPYC).", "Together these used 31 vCPU-minutes."]}}